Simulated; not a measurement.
{"material": "amorphous Be₀.₉La₀.₁O₁.₀₅ on GaN", "family": "amorphous insulators on GaN and silicon carbide", "design": {"channel": "GaN", "host": "Be", "guest": "La", "share": 0.1, "nitrogen": 0}, "what": "one cell of amorphous Be₀.₉La₀.₁O₁.₀₅", "formula": "Be59La6O68", "method": "Quenched from the melt with the learned potential PET-MAD, which also gave the vibrations, and relaxed with its cell in r²SCAN (our DFT code). The gap with vibrations is from one snapshot, so its difference from the gap at rest is noisy. A gap is at Γ. It passes over one filled level for every 20 anions, and up to as many empty ones that are spread over fewer than ten atoms. The optical permittivity is from r²SCAN in VASP.", "check_against_measurements": {"summary": "Barriers for holes were compared with 18 photoemission values from three groups, mostly of simple oxides on GaN. A change of insulator within one group's values was 0.63 eV off, against 1.03 eV for predicting no change, but among the metal oxides alone it was hardly better than predicting no change. Barriers for electrons failed the same check (1.6 eV off, no better than no change), and oxynitrides, the interface's own dipole and the other properties are unchecked.", "properties": {"barrier for holes": {"bar": "missed, with an error in a change of 0.63 eV, where 0.5 was allowed and predicting no change gives 1.03", "least_change_taken_as_resolved": "0.65 eV"}}, "failed": {"barrier for electrons": "an error in a change of 1.63 eV, against a bar of 0.50 and 1.60 for predicting no change"}}, "known_limit": "Against 12 measured cases on GaN and SiC, ten of this method's conduction edges were within about 0.8 eV, as often high as low. MgO's was about 3 eV too low, and that of an oxide of Al and Ti 1.5 eV too high. So a change in the barrier for electrons between insulators was no better than predicting none.", "caveats": ["By our own rule, a cell is partly crystallised if its cations' strongest Bragg peak is over half a perfect crystal's. Glassy ones have 0.15 to 0.4 of it, and some lie between.", "The hybrid's gaps of these glasses can miss those of real films by about 2 eV either way. Silica's is 9.9 eV against a measured 8.9 (Afanas'ev and Stesmans, 2000), and MgO's barriers on GaN are 2.3 eV for holes and 0.1 for electrons, against a measured 1.2 and 2.8 (Supardan and colleagues, 2019)."], "quench_ps": 15.0, "partly_crystallised": false, "density_g_cm3": 3.108, "optical_permittivity_zz": 2.879, "gap_ev": {"r2scan": 5.115, "hse06": 5.848, "dielectric_dependent_pbe0": 7.527, "dielectric_dependent_pbe0_with_vibrations": 7.303}, "cations": {"Be": {"anions_around": 3.525, "median_bond_angstrom": 1.598}, "La": {"anions_around": 7.667, "median_bond_angstrom": 2.571}}, "largest_force_left_ev_angstrom": 0.014, "structure_from_learned_potential": {"lattice_angstrom": [[10.947, 0.0, 0.0], [0.0, 10.947, 0.0], [0.0, 0.0, 10.947]], "sites_fractional": [["Be", 0.5848, 0.2775, 0.7634], ["O", 0.9623, 0.1946, 0.4666], ["Be", 0.7846, 0.3845, 0.7349], ["Be", 0.6077, 0.5294, 0.0935], ["O", 0.6464, 0.1361, 0.2334], ["Be", 0.89, 0.5304, 0.0703], ["Be", 0.7716, 0.9396, 0.6257], ["O", 0.3978, 0.5894, 0.3309], ["O", 0.1663, 0.3689, 0.7791], ["O", 0.1843, 0.1417, 0.8496], ["O", 0.3015, 0.3932, 0.2069], ["Be", 0.6991, 0.3706, 0.5594], ["Be", 0.146, 0.7206, 0.3797], ["O", 0.4159, 0.0229, 0.806], ["O", 0.2959, 0.3399, 0.9702], ["O", 0.6488, 0.7055, 0.3704], ["Be", 0.5076, 0.1876, 0.2539], ["Be", 0.3443, 0.3321, 0.3437], ["La", 0.0712, 0.9615, 0.7888], ["O", 0.0934, 0.7752, 0.2583], ["La", 0.1331, 0.4834, 0.0434], ["Be", 0.0615, 0.0479, 0.4609], ["Be", 0.7216, 0.7612, 0.4773], ["O", 0.8472, 0.382, 0.6069], ["O", 0.8199, 0.855, 0.5144], ["Be", 0.3141, 0.5668, 0.667], ["Be", 0.8987, 0.0545, 0.0076], ["Be", 0.5961, 0.7639, 0.2466], ["O", 0.9434, 0.8162, 0.8894], ["Be", 0.294, 0.0399, 0.8908], ["Be", 0.3931, 0.3552, 0.0868], ["Be", 0.4579, 0.0853, 0.6859], ["Be", 0.1516, 0.2257, 0.7346], ["O", 0.7904, 0.0794, 0.6086], ["Be", 0.8927, 0.4836, 0.5167], ["O", 0.1013, 0.578, 0.4026], ["O", 0.2166, 0.1861, 0.6121], ["O", 0.8818, 0.0982, 0.8782], ["O", 0.4387, 0.7714, 0.8137], ["O", 0.1862, 0.0076, 0.226], ["Be", 0.9843, 0.29, 0.1561], ["O", 0.8964, 0.4363, 0.3887], ["O", 0.5139, 0.4361, 0.0571], ["O", 0.359, 0.5109, 0.7896], ["O", 0.1768, 0.5675, 0.6224], ["O", 0.808, 0.6661, 0.788], ["O", 0.8372, 0.3322, 0.8477], ["O", 0.5809, 0.1552, 0.6895], ["Be", 0.9375, 0.3007, 0.3522], ["Be", 0.2926, 0.4003, 0.8406], ["O", 0.9794, 0.5852, 0.957], ["O", 0.6262, 0.4587, 0.4631], ["Be", 0.0021, 0.4999, 0.3106], ["Be", 0.6461, 0.012, 0.1531], ["Be", 0.2681, 0.0513, 0.5783], ["O", 0.5577, 0.2463, 0.8929], ["Be", 0.8207, 0.6537, 0.6489], ["Be", 0.0627, 0.6447, 0.5456], ["Be", 0.3775, 0.7312, 0.3433], ["O", 0.4218, 0.5941, 0.5798], ["O", 0.6152, 0.0168, 0.4769], ["Be", 0.1475, 0.0667, 0.1047], ["O", 0.9662, 0.5783, 0.1916], ["Be", 0.0916, 0.9152, 0.2757], ["O", 0.6756, 0.2484, 0.4871], ["O", 0.4219, 0.058, 0.3149], ["Be", 0.3446, 0.8836, 0.7739], ["Be", 0.1716, 0.4833, 0.4817], ["O", 0.9314, 0.3822, 0.0597], ["O", 0.7454, 0.5492, 0.0417], ["O", 0.2895, 0.6136, 0.1069], ["Be", 0.9262, 0.1142, 0.5997], ["Be", 0.1788, 0.2894, 0.2365], ["O", 0.2507, 0.911, 0.6559], ["Be", 0.2115, 0.2753, 0.5012], ["Be", 0.9689, 0.8781, 0.4967], ["O", 0.1214, 0.221, 0.1055], ["O", 0.0029, 0.9945, 0.5863], ["O", 0.4647, 0.2273, 0.1167], ["O", 0.5809, 0.6699, 0.1234], ["O", 0.29, 0.0895, 0.0285], ["O", 0.7748, 0.0177, 0.0695], ["Be", 0.9076, 0.2162, 0.8129], ["Be", 0.2202, 0.2121, 0.9794], ["O", 0.2991, 0.4148, 0.4603], ["Be", 0.4822, 0.0422, 0.45], ["O", 0.6966, 0.6578, 0.5775], ["Be", 0.4573, 0.9505, 0.2313], ["Be", 0.3894, 0.5305, 0.4588], ["O", 0.4067, 0.0639, 0.5613], ["Be", 0.3384, 0.5373, 0.2154], ["Be", 0.9734, 0.861, 0.0233], ["Be", 0.9222, 0.6741, 0.8746], ["La", 0.5525, 0.6131, 0.7453], ["Be", 0.2606, 0.0716, 0.335], ["O", 0.6464, 0.3933, 0.7045], ["O", 0.7128, 0.8039, 0.9741], ["Be", 0.9746, 0.2962, 0.5763], ["Be", 0.2132, 0.8602, 0.5204], ["O", 0.899, 0.8055, 0.127], ["Be", 0.6975, 0.6836, 0.0427], ["Be", 0.7725, 0.8702, 0.1037], ["Be", 0.1317, 0.4414, 0.6691], ["O", 0.0934, 0.3748, 0.5471], ["O", 0.4803, 0.2935, 0.3436], ["O", 0.0277, 0.9939, 0.0363], ["La", 0.6441, 0.0431, 0.8781], ["Be", 0.7473, 0.2223, 0.175], ["La", 0.3889, 0.776, 0.0234], ["O", 0.5048, 0.9911, 0.0941], ["Be", 0.5738, 0.3031, 0.0223], ["O", 0.2503, 0.8968, 0.8939], ["O", 0.6796, 0.8851, 0.2173], ["O", 0.4503, 0.815, 0.2543], ["O", 0.0766, 0.7837, 0.5146], ["O", 0.9315, 0.602, 0.5816], ["Be", 0.4185, 0.1048, 0.0743], ["O", 0.2754, 0.7713, 0.4247], ["O", 0.9905, 0.9596, 0.3674], ["O", 0.8765, 0.2237, 0.2364], ["Be", 0.5873, 0.3319, 0.4169], ["O", 0.9905, 0.2097, 0.6975], ["O", 0.2013, 0.0083, 0.4555], ["Be", 0.6397, 0.5937, 0.4559], ["Be", 0.9812, 0.7175, 0.1996], ["Be", 0.6578, 0.1302, 0.5673], ["O", 0.7128, 0.2871, 0.0601], ["O", 0.0593, 0.364, 0.264], ["Be", 0.8154, 0.3476, 0.987], ["Be", 0.7833, 0.8038, 0.8452], ["O", 0.2377, 0.2228, 0.3554], ["O", 0.7305, 0.8941, 0.7497], ["La", 0.792, 0.046, 0.3687]]}, "structure_after_r2scan": {"lattice_angstrom": [[10.925, 0.014, 0.004], [0.014, 10.933, -0.069], [0.004, -0.069, 10.974]], "sites_fractional": [["Be", 0.5853, 0.2768, 0.7651], ["O", 0.9647, 0.1941, 0.4668], ["Be", 0.7846, 0.3875, 0.7366], ["Be", 0.6083, 0.5292, 0.0929], ["O", 0.6464, 0.1359, 0.2316], ["Be", 0.8911, 0.5309, 0.073], ["Be", 0.7755, 0.9398, 0.6239], ["O", 0.4005, 0.5887, 0.3317], ["O", 0.1649, 0.3705, 0.7798], ["O", 0.1825, 0.1426, 0.8495], ["O", 0.3014, 0.3922, 0.2078], ["Be", 0.6974, 0.3704, 0.5618], ["Be", 0.1466, 0.7202, 0.3792], ["O", 0.4143, 0.0241, 0.8048], ["O", 0.2966, 0.3386, 0.9697], ["O", 0.6501, 0.7042, 0.368], ["Be", 0.5076, 0.1872, 0.253], ["Be", 0.3442, 0.3326, 0.3441], ["La", 0.069, 0.9617, 0.7877], ["O", 0.0945, 0.7751, 0.2583], ["La", 0.1337, 0.4806, 0.0475], ["Be", 0.0604, 0.0499, 0.4603], ["Be", 0.7227, 0.7616, 0.4748], ["O", 0.8464, 0.3835, 0.608], ["O", 0.8208, 0.8558, 0.5113], ["Be", 0.3122, 0.569, 0.6695], ["Be", 0.8979, 0.0548, 0.0065], ["Be", 0.5966, 0.7626, 0.2448], ["O", 0.9451, 0.8132, 0.8891], ["Be", 0.2925, 0.0405, 0.889], ["Be", 0.3927, 0.3531, 0.0877], ["Be", 0.4564, 0.0855, 0.6855], ["Be", 0.1507, 0.227, 0.7353], ["O", 0.7901, 0.0804, 0.6076], ["Be", 0.8923, 0.4828, 0.5173], ["O", 0.1023, 0.5774, 0.4028], ["O", 0.216, 0.1874, 0.6127], ["O", 0.8825, 0.1013, 0.8791], ["O", 0.4398, 0.7749, 0.8136], ["O", 0.1855, 0.0081, 0.2252], ["Be", 0.9839, 0.2894, 0.1564], ["O", 0.8958, 0.4351, 0.3897], ["O", 0.5136, 0.4343, 0.0626], ["O", 0.3562, 0.5128, 0.7915], ["O", 0.1754, 0.5691, 0.6244], ["O", 0.8098, 0.6622, 0.7879], ["O", 0.8366, 0.3352, 0.8492], ["O", 0.5798, 0.1546, 0.6898], ["Be", 0.9385, 0.3, 0.352], ["Be", 0.2915, 0.4012, 0.8414], ["O", 0.9812, 0.5854, 0.9607], ["O", 0.6241, 0.4591, 0.4664], ["Be", 0.0005, 0.4997, 0.312], ["Be", 0.6463, 0.0112, 0.1509], ["Be", 0.267, 0.0523, 0.5775], ["O", 0.5604, 0.2461, 0.8944], ["Be", 0.8209, 0.6532, 0.6487], ["Be", 0.0617, 0.6454, 0.5438], ["Be", 0.3792, 0.731, 0.3429], ["O", 0.4188, 0.5957, 0.5814], ["O", 0.6138, 0.0156, 0.4773], ["Be", 0.1456, 0.0664, 0.1045], ["O", 0.9633, 0.5786, 0.1956], ["Be", 0.0927, 0.9153, 0.2762], ["O", 0.6744, 0.2481, 0.4881], ["O", 0.4218, 0.0576, 0.3144], ["Be", 0.3439, 0.8843, 0.7725], ["Be", 0.1719, 0.4838, 0.483], ["O", 0.9313, 0.3819, 0.062], ["O", 0.7467, 0.5469, 0.0416], ["O", 0.2919, 0.6123, 0.1086], ["Be", 0.926, 0.1149, 0.6007], ["Be", 0.1786, 0.2885, 0.2372], ["O", 0.2512, 0.9119, 0.6542], ["Be", 0.2104, 0.2749, 0.5019], ["Be", 0.9686, 0.8787, 0.4939], ["O", 0.1216, 0.2209, 0.1057], ["O", 0.0024, 0.9952, 0.5855], ["O", 0.4639, 0.2252, 0.1168], ["O", 0.5814, 0.6699, 0.1198], ["O", 0.2896, 0.0889, 0.027], ["O", 0.7738, 0.0163, 0.0668], ["Be", 0.9074, 0.2187, 0.8141], ["Be", 0.22, 0.2116, 0.9796], ["O", 0.2998, 0.4159, 0.4613], ["Be", 0.4811, 0.0419, 0.4491], ["O", 0.6977, 0.66, 0.5757], ["Be", 0.4591, 0.9493, 0.2315], ["Be", 0.3899, 0.5313, 0.4595], ["O", 0.4057, 0.0649, 0.5604], ["Be", 0.3423, 0.5355, 0.2154], ["Be", 0.9742, 0.8601, 0.0226], ["Be", 0.924, 0.6701, 0.875], ["La", 0.552, 0.6138, 0.7427], ["Be", 0.2608, 0.0715, 0.3348], ["O", 0.6457, 0.3923, 0.7058], ["O", 0.7147, 0.8016, 0.9719], ["Be", 0.9742, 0.2966, 0.5774], ["Be", 0.2137, 0.8604, 0.5197], ["O", 0.8998, 0.8052, 0.126], ["Be", 0.6977, 0.6815, 0.0388], ["Be", 0.7724, 0.869, 0.1018], ["Be", 0.13, 0.4436, 0.6707], ["O", 0.093, 0.3758, 0.5483], ["O", 0.4805, 0.2939, 0.3431], ["O", 0.0267, 0.9936, 0.036], ["La", 0.6446, 0.0413, 0.876], ["Be", 0.7479, 0.222, 0.1754], ["La", 0.3847, 0.7768, 0.0227], ["O", 0.5045, 0.9894, 0.0935], ["Be", 0.5749, 0.3024, 0.0244], ["O", 0.2485, 0.8973, 0.8911], ["O", 0.679, 0.885, 0.2151], ["O", 0.4509, 0.8142, 0.2543], ["O", 0.076, 0.7839, 0.5132], ["O", 0.9315, 0.6024, 0.5804], ["Be", 0.4182, 0.1027, 0.0731], ["O", 0.276, 0.7719, 0.4234], ["O", 0.9906, 0.96, 0.3665], ["O", 0.8772, 0.2229, 0.2365], ["Be", 0.5869, 0.3319, 0.4178], ["O", 0.9892, 0.2111, 0.6979], ["O", 0.2004, 0.0092, 0.4544], ["Be", 0.6413, 0.5937, 0.4542], ["Be", 0.9808, 0.7179, 0.2003], ["Be", 0.6563, 0.1295, 0.5677], ["O", 0.7133, 0.289, 0.0631], ["O", 0.0592, 0.3636, 0.2648], ["Be", 0.8142, 0.3508, 0.9888], ["Be", 0.7878, 0.8018, 0.8443], ["O", 0.2372, 0.2233, 0.3559], ["O", 0.7395, 0.8939, 0.7487], ["La", 0.7909, 0.0472, 0.3684]]}, "run_times": ["r²SCAN and HSE06 on the channel's crystal in our DFT code (4 atoms): 11 s on 16 vCPUs (Intel Xeon).", "melt, quench and vibrations of the glass with PET-MAD, 6 runs (133 atoms): 3,466 to 3,728 s each on 4 vCPUs (AMD EPYC).", "r²SCAN relaxation of the glass in our DFT code, 6 runs (133 atoms): 137 to 280 s each on 16 vCPUs (Intel Xeon).", "levels of the glass in our DFT code, once with HSE06 and twice with dielectric-dependent PBE0, 6 runs (133 atoms): 236 to 399 s each on 16 vCPUs (Intel Xeon).", "melt and quench of the insulator on the channel with PET-MAD, 10 runs (333 atoms): 1,133 to 2,288 s each on 16 vCPUs (AMD EPYC, Intel Xeon).", "r²SCAN relaxation of the stack in our DFT code, 10 runs (423 atoms): 355 to 761 s each on 16 vCPUs (Intel Xeon)."]}